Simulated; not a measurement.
{"formula": "PbS", "space_group": "Cmcm", "property": "shifts of the vibrations at Γ with pressure", "method": {"name": "harmonic modes at Γ, from force constants by displacements in r²SCAN+rVV10, in cells with 2% less and more volume, with the shape and atoms relaxed", "program": "The DFT code, with our own scripts for the modes and their slopes", "known_error": "In our tests on 14 insulators without moments, half of 62 measured slopes, all under 10 cm⁻¹ per GPa, were met within 0.4, and nine in ten within 1.1."}, "notes": ["A Grüneisen parameter is −d ln ν/d ln V, and a slope is that times the frequency over the bulk modulus, both at zero pressure and 0 K.", "Under 50 cm⁻¹ neither a Grüneisen parameter nor a slope counts as a value, since a small error in the forces can change them much.", "In our tests, two codes' Grüneisen parameters differed by up to 0.15 for lines above 170 cm⁻¹, and mostly by up to 0.4 for those from 90 to 150, and none under 90 was compared. For a line near 90 cm⁻¹ that pressure softens fast, they were −5.9 and −4.4.", "Polar modes are taken at their transverse frequencies.", "Wavevectors q are in the reciprocal axes of the conventional cell. After ≡ comes the shortest equivalent one.", "The vibrations are calculated without spin–orbit coupling, which can shift them with such heavy atoms.", "The remaining notes are on the crystal's structure and ground state.", "Without spin–orbit coupling, the gap in r²SCAN+rVV10 of a compound of Pb, Bi or Po can be far wider than the real one, as it is in PbTe and Bi₂Te₃.", "With spin–orbit coupling a gap in r²SCAN+rVV10 is usually too narrow, so it needn't be nearer the real one than the gap without."], "caution": "Some of these results are doubtful; see the notes after them.", "values": {"highest_mode_slope_cm-1_per_GPa": 3.9, "highest_mode_gruneisen_parameter": 0.68, "least_gruneisen_parameter_of_modes_from_50_cm-1": -0.8, "modes": [{"frequency_cm-1": 25, "symmetry": "B1u", "allowed_in": "infrared", "gruneisen_parameter": null, "slope_cm-1_per_GPa": null, "kinetic_energy_and_motion": "S 87%; stretches Pb–S"}, {"frequency_cm-1": 27, "symmetry": "B1g", "allowed_in": "Raman", "gruneisen_parameter": null, "slope_cm-1_per_GPa": null, "kinetic_energy_and_motion": "Pb 100%"}, {"frequency_cm-1": 43, "symmetry": "B3g", "allowed_in": "Raman", "gruneisen_parameter": null, "slope_cm-1_per_GPa": null, "kinetic_energy_and_motion": "Pb 100%"}, {"frequency_cm-1": 61, "symmetry": "B3u", "allowed_in": "infrared", "gruneisen_parameter": 8.8, "slope_cm-1_per_GPa": 14.2, "kinetic_energy_and_motion": "S 87%; stretches Pb–S"}, {"frequency_cm-1": 77, "symmetry": "Ag", "allowed_in": "Raman", "gruneisen_parameter": 1.0, "slope_cm-1_per_GPa": 2.0, "kinetic_energy_and_motion": "Pb 92%"}, {"frequency_cm-1": 152, "symmetry": "B3g", "allowed_in": "Raman", "gruneisen_parameter": 1.6, "slope_cm-1_per_GPa": 6.2, "kinetic_energy_and_motion": "S 100%; stretches Pb–S"}, {"frequency_cm-1": 156, "symmetry": "B1g", "allowed_in": "Raman", "gruneisen_parameter": 1.7, "slope_cm-1_per_GPa": 7.0, "kinetic_energy_and_motion": "S 100%; stretches Pb–S"}, {"frequency_cm-1": 203, "symmetry": "B2u", "allowed_in": "infrared", "gruneisen_parameter": -0.8, "slope_cm-1_per_GPa": -4.3, "kinetic_energy_and_motion": "S 87%"}, {"frequency_cm-1": 218, "symmetry": "Ag", "allowed_in": "Raman", "gruneisen_parameter": 0.68, "slope_cm-1_per_GPa": 3.9, "kinetic_energy_and_motion": "S 92%"}], "bulk_modulus_GPa": 38, "percent_change_of_axes_for_1_percent_of_volume": {"a": 0.28, "b": 0.58, "c": 0.14}}, "measured": ["Measured on PbS (galena, Fm-3m): bulk modulus 58.6 GPa (298 K, adiabatic, from single-crystal constants).", "Measured on PbS (phase not stated): bulk modulus 62.1 GPa (293 K, cubic, from single-crystal elastic constants).", "Measured on PbS (Fm-3m): bulk modulus 52.9 GPa."], "structure": {"cell": {"a": 4.131, "b": 11.734, "c": 4.258}, "sites": [["Pb", "4c", 0, 0.1275, 0.25], ["S", "4c", 0, 0.3562, 0.25]], "relaxed_in": "r²SCAN+rVV10", "starting_structure": "a calculated one from the Materials Project"}, "ground_state": {"method": "r²SCAN+rVV10", "program": "dft", "energy_above_hull_meV_per_atom": 19, "magnetic_order": "none"}, "notes_on_the_results": {"notes": ["The line at 25 cm⁻¹ would turn imaginary within the range of volume, so its slope holds only close to the relaxed crystal.", "Its harmonic spectrum, by frozen waves, has a mode of 14i cm⁻¹ at the zone-boundary point q = (1, 0, 0) ≡ (0, 1, 0), so the crystal may distort at 0 K, and all of this is for the undistorted structure.", "The remaining notes are on the crystal's structure and ground state.", "The crystal lies 19 meV per atom above another structure of this formula, a measured one (COD 9013402) in space group Fm-3m."]}, "run_times": {"this_property": ["r²SCAN+rVV10 relaxation in a fixed cell, 8 runs (4 atoms, 420 k-points): from 7 s (1 step) to 15 s (4 steps) on 4 vCPUs (AMD EPYC), summing to 84 s.", "r²SCAN+rVV10 finite-difference Γ-point phonons with their ground state, 4 runs (4 atoms): from 16 s (216 k-points) to 32 s (864 k-points) on 16 vCPUs (AMD EPYC), summing to 1.8 min.", "Together these used 34 vCPU-minutes."]}}